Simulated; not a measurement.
{"formula": "Zn2SiTe4", "space_group": "I-42m", "property": "spin–orbit splittings at the band edges", "method": {"name": "r²SCAN with spin–orbit coupling", "program": "dft", "known_error": "In our tests on 11 semiconductors with no atom heavier than tellurium, r²SCAN's split-off energies were typically 5% under the measured ones (in Carrier and Wei, arXiv:cond-mat/0403409), while its gaps are usually too narrow, and its spin splittings have had only one test against measurement (Sakano et al., arXiv:1205.3005)."}, "notes": ["The bands, and so the gap, were made self-consistent with spin–orbit coupling, with no atom moved.", "Coordinates of k are in the reciprocal axes of the conventional cell.", "The remaining notes are on the crystal's structure and ground state.", "The gap in r²SCAN+rVV10 is typically 20 to 30% too narrow, by our tests.", "With spin–orbit coupling a gap in r²SCAN+rVV10 is usually too narrow, so it needn't be nearer the real one than the gap without."], "structure": {"cell": {"a": 6.09, "c": 11.241}, "sites": [["Zn", "4d", 0, 0.5, 0.25], ["Si", "2a", 0, 0, 0], ["Te", "8i", 0.2474, 0.2474, 0.3856]], "relaxed_in": "r²SCAN+rVV10", "starting_structure": "a calculated one, made by putting other elements into a structure from the Materials Project or the Crystallography Open Database and relaxing it with the learned potential PET-OMat"}, "values": {"r²SCAN_gap_without_the_coupling_eV": 1.57, "r²SCAN_gap_with_the_coupling_eV": 1.31, "valence_top_at": "Γ", "conduction_bottom_at": "near k = (0.01, 0, 1)", "valence_spin_splitting_meV": 0, "valence_spin_splitting_coefficient_α_eV_Å": 0.1, "conduction_spin_splitting_meV": 2, "conduction_spin_splitting_coefficient_α_eV_Å": 0.09}, "ground_state": {"method": "r²SCAN+rVV10", "program": "dft", "energy_above_hull_meV_per_atom": 13, "magnetic_order": "none"}, "notes_on_the_results": {"notes": ["Without the coupling, neither edge is a threefold level that lies clear of the other bands, so no split-off energy is given.", "Spins at the valence edge: the band's two branches lie within 1 meV of each other. Near Γ they part by 2αk, with a linear coefficient α of 0.10 eV Å across [0 0 1] and next to nothing along it. The two branches carry next to no spin.", "Spins at the conduction edge: the band's two branches lie 1.9 meV apart. The edge lies 0.011 Å⁻¹ from the zone-boundary point k = (0, 0, 1), where time reversal makes them meet, and under 1 meV lower than the band there. Near that point they part by 2αk, with a linear coefficient α of 0.09 eV Å across [0 0 1] and next to nothing along it. The spins turn the opposite way to k as k goes round the point, in Dresselhaus's pattern. Their component along any one axis makes up at most 50% of their squared length, with each direction of k weighted by its splitting squared. Rashba's pattern makes up 0% of the spins' squared length, with the same weights."]}, "run_times": {"this_property": ["r²SCAN single point, 2 runs (7 atoms): 8 s (75 k-points) and 15 s (200 k-points) on 4 vCPUs (AMD EPYC).", "r²SCAN single point with band energies, 3 runs (7 atoms, 75 k-points): from 13 s (bands at 38 k-points) to 18 s (bands at 49 k-points) on 4 vCPUs (AMD EPYC), summing to 44 s.", "r²SCAN+SOC single point with band energies (7 atoms, 75 k-points, with a search for the band edges over many further k-points): 29 s on 16 vCPUs (AMD EPYC).", "Together these used 12 vCPU-minutes."]}}